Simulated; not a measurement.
{"material": "amorphous SiO₂/largely crystalline HfO₂ with an oxide layer of 75% Li and 25% Dy", "family": "dipole layers between amorphous silica and largely crystalline hafnia", "design": {"dopant": "Li", "codopant": "Dy", "share": 25}, "added_cations_1e14_per_cm2": {"Dy": 1.81, "Li": 5.44}, "method": "Learned potentials made this structure. NEP89 quenched the two films, and PET-MAD relaxed them, and then, with every mass set to 25 u, melted the middle of the stack at 5000 K, held it at 3200 K for 4.5 ps, cooled it to 1400 K in 9 ps and then to 100 K, and relaxed it. r²SCAN in our DFT code at 500 eV (PAW, Γ point, dipole correction) then relaxed it for up to 12 steps, towards 0.12 eV/Å. Atoms tagged 0 stayed where the potentials put them, and those tagged 2 moved as one body. The undoped stacks' and crystalline oxides' values were calculated beforehand in our DFT code, with the same PAW files. A threshold shift is the vacuum step of a blank, which is the same stack with a layer of HfO₂, less this stack's. The learned potential is poor for open 4f shells, so it melted Y in place of Dy, and only the DFT relaxation tells the two apart. There Dy is trivalent, with its 4f electrons held in the core, so their levels are left out of the gap.", "check_against_measurements": "This method missed its check: for six elements, differences between mean shifts were 0.32 V off, where 0.25 was allowed and predicting no change gives 0.44. That supports a large change's direction, and not its size. The other quantities are unchecked. Measured with Dy alone, in other stacks: about −0.25 V from a 1 nm cap, of which an unknown share reached the interface (Van Elshocht et al., Journal of Vacuum Science and Technology B 27, 209, 2009). No measured shift was compared for Li.", "limits": "There is no silicon channel, gate metal or fixed charge, and the layer was put at the interface by hand. The potentials have no explicit long-range electrostatics. PET-MAD's energies favour large dipoles more than r²SCAN's do, so it probably exaggerates differences between layers. The slab's free faces can set its gap. The melt's height is fixed by an assumed volume for each oxide, which the added thickness mostly repeats.", "note": "This is one small glass. Its step scatters from glass to glass by 0.6 to 1.2 V, depending on the layer, so only the mean of many is a prediction. A state's shares are as our DFT code divides it among the atoms, and another division would give other shares.", "caution": "Some of these results are doubtful; see the notes after them.", "zero_of_the_shifts": "The blank only adds HfO₂ to HfO₂, which should shift nothing, yet its vacuum step lies 0.26 ± 0.05 V from that of the stack with no layer, for an unknown cause. So the zero of these shifts is unsure by about that much, and those from the blank were mostly more negative than the measured ones.", "threshold_shift_of_all_cells_V": {"mean": -0.707, "standard_error": 0.075, "cells": 128, "mean_from_the_stack_with_no_layer": -0.443}, "r2SCAN": {"vacuum_step_hafnia_less_silica_eV": 0.294, "slab_gap_eV": 3.836, "highest_filled_state_shares": {"O": 0.95, "Si": 0.0, "Hf": 0.05, "Li": 0.0, "Dy": 0.0}, "lowest_empty_state_shares": {"O": 0.69, "Si": 0.19, "Hf": 0.03, "Li": 0.05, "Dy": 0.04}, "threshold_shift_V": -1.439, "largest_force_left_eV_per_angstrom": 0.09, "dopants": {"Dy": {"effective_coordination_number": 4.82, "oxygen_bond_angstrom": 2.253, "share_of_its_oxygens_on_Si": 0.7, "share_of_its_oxygens_on_Hf": 0.3}, "Li": {"effective_coordination_number": 3.02, "oxygen_bond_angstrom": 1.942, "share_of_its_oxygens_on_Si": 0.65, "share_of_its_oxygens_on_Hf": 0.41}}, "Si_O_Si_bridges": 43, "oxygens_on_one_Si": 10, "O_O_bonds": 0}, "structure_from_the_learned_potentials": {"cell_angstrom": [10.5, 10.5, 28.0], "elements": "O O O O O O O O O Si O O Si Si O Si Si Si O O O O O O O Si O O O O O Si O O O O O O O O O O Si Si Si O Si O O O Si O O O Si Si O O Si Si Si O Si O Si Si O O Si O Si Si O Hf O O Hf Hf Hf O O Hf Hf O O O O Hf O O O O Hf Hf Hf Hf Hf O O O O Hf Hf O O O Hf O Hf O O O Hf Hf O O Hf O O Hf O Hf O O O Hf Hf O O O O O O Hf O O O O O O O O O O O Li Dy Li O Li O O Li Li O Dy Li O", "tags": "01101110110101000101001000100111001000011100110111111101000100000100111121112212122111121122111111222112222212221121222222121221111122122212111111111111111111", "positions_angstrom": [[2.528, 2.356, 7.932], [2.372, 7.842, 10.955], [9.44, 0.695, 10.511], [9.384, 2.866, 5.659], [1.142, 2.083, 12.885], [0.622, 4.554, 12.063], [7.464, 10.278, 14.995], [5.701, 1.542, 8.317], [4.69, 1.849, 10.809], [2.401, 8.691, 9.569], [9.777, 0.232, 5.929], [10.471, 6.956, 12.667], [1.121, 2.605, 8.706], [8.247, 1.436, 11.349], [4.651, 5.591, 5.389], [5.046, 5.304, 8.543], [5.757, 1.38, 6.704], [10.186, 9.941, 9.817], [10.267, 6.33, 7.744], [5.612, 3.606, 12.564], [6.161, 8.542, 8.047], [0.676, 4.146, 8.549], [4.327, 8.682, 12.565], [8.3, 8.687, 6.377], [2.06, 7.514, 8.53], [2.782, 2.344, 6.313], [1.504, 9.05, 12.984], [6.246, 7.569, 5.604], [6.214, 5.723, 7.512], [10.08, 8.743, 10.941], [1.327, 9.926, 9.551], [10.474, 8.574, 12.522], [2.756, 3.814, 5.625], [6.211, 10.37, 6.23], [7.221, 2.197, 10.3], [10.495, 1.789, 7.864], [9.468, 9.701, 8.383], [2.093, 6.323, 6.22], [4.251, 1.66, 6.091], [3.925, 9.162, 9.305], [1.262, 2.452, 10.305], [6.088, 8.5, 10.687], [6.706, 8.83, 6.55], [8.045, 3.649, 6.245], [2.786, 8.09, 12.501], [5.482, 3.05, 16.938], [3.29, 5.213, 6.208], [5.85, 6.286, 12.228], [8.704, 2.669, 12.221], [4.801, 6.646, 9.41], [10.296, 5.415, 13.24], [5.561, 4.025, 9.456], [6.868, 8.499, 13.192], [8.756, 5.089, 13.309], [1.117, 7.121, 7.259], [4.354, 2.664, 12.246], [1.428, 1.684, 5.664], [7.371, 4.934, 5.417], [9.78, 4.975, 8.511], [1.499, 3.154, 11.773], [6.162, 5.963, 5.906], [6.855, 2.518, 6.269], [9.676, 9.382, 6.812], [8.59, 4.231, 7.685], [10.389, 1.69, 6.233], [5.264, 8.214, 9.327], [3.717, 4.89, 7.738], [0.492, 8.458, 6.567], [5.798, 7.861, 12.172], [9.187, 5.273, 9.986], [5.727, 2.384, 9.68], [7.807, 9.766, 13.529], [3.667, 9.107, 22.611], [3.796, 4.221, 17.194], [3.618, 2.759, 18.688], [7.165, 2.787, 18.862], [1.918, 2.707, 22.181], [1.918, 7.956, 22.178], [0.024, 3.832, 16.573], [7.17, 6.666, 22.547], [2.216, 2.884, 16.581], [3.667, 5.292, 21.08], [5.418, 7.955, 22.179], [7.479, 0.336, 12.311], [3.944, 1.562, 13.362], [5.569, 5.527, 17.024], [5.377, 8.342, 16.871], [0.171, 0.042, 21.08], [2.527, 7.808, 16.436], [0.023, 2.362, 15.227], [0.166, 3.857, 22.604], [5.417, 9.422, 20.791], [1.929, 1.566, 18.367], [5.379, 1.674, 18.491], [5.488, 6.938, 18.397], [7.031, 9.707, 17.045], [7.17, 4.193, 17.429], [1.728, 5.331, 17.014], [0.169, 6.668, 22.547], [3.669, 1.417, 22.553], [1.918, 4.171, 20.789], [3.683, 9.412, 17.312], [2.292, 6.233, 15.225], [8.92, 9.426, 20.787], [1.92, 1.444, 20.599], [8.921, 6.697, 20.593], [8.918, 2.705, 22.174], [0.169, 9.109, 22.605], [8.95, 1.556, 18.473], [7.165, 3.856, 22.6], [5.415, 1.443, 20.593], [7.169, 1.416, 22.544], [9.097, 6.71, 18.465], [1.856, 6.815, 18.444], [5.418, 6.694, 20.595], [8.908, 0.101, 17.09], [5.416, 2.706, 22.174], [8.917, 4.174, 20.786], [8.924, 1.446, 20.591], [0.167, 5.291, 21.079], [1.92, 6.693, 20.595], [7.168, 0.039, 21.078], [0.239, 0.375, 18.984], [3.668, 3.858, 22.606], [7.51, 8.005, 18.091], [7.167, 5.291, 21.078], [3.668, 0.04, 21.084], [0.222, 5.575, 19.057], [2.815, 6.744, 13.335], [3.676, 4.906, 15.202], [3.7, 5.521, 18.825], [3.611, 0.234, 18.932], [1.921, 9.42, 20.787], [8.919, 7.958, 22.175], [7.066, 0.244, 18.869], [3.668, 6.666, 22.55], [0.168, 1.416, 22.55], [5.416, 4.172, 20.784], [0.165, 7.905, 18.039], [7.168, 9.107, 22.604], [7.199, 5.572, 18.977], [5.275, 0.315, 16.957], [8.969, 5.318, 16.974], [2.128, 0.218, 16.717], [0.535, 5.256, 14.681], [4.891, 0.098, 12.672], [7.455, 4.527, 11.709], [8.873, 1.293, 15.62], [3.619, 8.033, 18.759], [0.165, 6.137, 10.782], [8.587, 2.829, 16.777], [9.406, 9.361, 13.433], [9.969, 2.624, 13.499], [4.608, 5.207, 13.341], [0.191, 2.773, 18.27], [2.076, 1.596, 14.837], [0.05, 9.682, 17.546], [3.06, 3.629, 11.902]]}, "structure_after_r2SCAN": {"cell_angstrom": [10.5, 10.5, 28.0], "elements": "O O O O O O O O O Si O O Si Si O Si Si Si O O O O O O O Si O O O O O Si O O O O O O O O O O Si Si Si O Si O O O Si O O O Si Si O O Si Si Si O Si O Si Si O O Si O Si Si O Hf O O Hf Hf Hf O O Hf Hf O O O O Hf O O O O Hf Hf Hf Hf Hf O O O O Hf Hf O O O Hf O Hf O O O Hf Hf O O Hf O O Hf O Hf O O O Hf Hf O O O O O O Hf O O O O O O O O O O O Li Dy Li O Li O O Li Li O Dy Li O", "tags": "01101110110101000101001000100111001000011100110111111101000100000100111121112212122111121122111111222112222212221121222222121221111122122212111111111111111111", "positions_angstrom": [[2.528, 2.356, 7.932], [2.481, 7.88, 10.911], [9.57, 0.717, 10.468], [9.384, 2.866, 5.659], [1.354, 1.978, 12.815], [0.78, 4.498, 12.036], [7.764, 10.375, 14.93], [5.701, 1.542, 8.317], [4.877, 1.807, 10.83], [2.45, 8.712, 9.528], [9.777, 0.232, 5.929], [10.642, 6.918, 12.566], [1.121, 2.605, 8.706], [8.385, 1.487, 11.286], [4.651, 5.591, 5.389], [5.046, 5.304, 8.543], [5.757, 1.38, 6.704], [10.262, 9.94, 9.779], [10.267, 6.33, 7.744], [5.788, 3.639, 12.495], [6.161, 8.542, 8.047], [0.676, 4.146, 8.549], [4.433, 8.701, 12.541], [8.3, 8.687, 6.377], [2.06, 7.514, 8.53], [2.782, 2.344, 6.313], [1.626, 9.033, 12.944], [6.246, 7.569, 5.604], [6.214, 5.723, 7.512], [10.206, 8.724, 10.872], [1.389, 9.955, 9.46], [10.618, 8.536, 12.45], [2.756, 3.814, 5.625], [6.211, 10.37, 6.23], [7.366, 2.238, 10.216], [10.495, 1.789, 7.864], [9.468, 9.701, 8.383], [2.093, 6.323, 6.22], [4.251, 1.66, 6.091], [3.967, 9.18, 9.243], [1.336, 2.443, 10.28], [6.146, 8.522, 10.661], [6.706, 8.83, 6.55], [8.045, 3.649, 6.245], [2.906, 8.083, 12.458], [5.892, 3.028, 16.837], [3.29, 5.213, 6.208], [6.064, 6.337, 12.23], [8.887, 2.701, 12.157], [4.814, 6.648, 9.416], [10.514, 5.4, 13.228], [5.581, 4.018, 9.422], [6.944, 8.617, 13.178], [8.966, 5.097, 13.31], [1.117, 7.121, 7.259], [4.533, 2.68, 12.23], [1.428, 1.684, 5.664], [7.371, 4.934, 5.417], [9.78, 4.975, 8.511], [1.661, 3.098, 11.749], [6.162, 5.963, 5.906], [6.855, 2.518, 6.269], [9.676, 9.382, 6.812], [8.59, 4.231, 7.685], [10.389, 1.69, 6.233], [5.285, 8.214, 9.333], [3.717, 4.89, 7.738], [0.492, 8.458, 6.567], [5.914, 7.906, 12.169], [9.224, 5.271, 9.997], [5.838, 2.399, 9.668], [7.969, 9.828, 13.462], [4.09, 9.094, 22.508], [4.212, 4.198, 17.084], [4.027, 2.755, 18.579], [7.561, 2.77, 18.785], [2.342, 2.693, 22.078], [2.342, 7.942, 22.076], [0.402, 3.833, 16.528], [7.593, 6.653, 22.445], [2.611, 2.855, 16.48], [4.091, 5.278, 20.978], [5.842, 7.941, 22.077], [7.618, 0.384, 12.236], [4.178, 1.572, 13.346], [5.981, 5.508, 16.917], [5.788, 8.323, 16.79], [0.595, 0.028, 20.977], [2.954, 7.779, 16.311], [0.368, 2.378, 15.155], [0.589, 3.843, 22.502], [5.84, 9.408, 20.689], [2.337, 1.544, 18.284], [5.782, 1.661, 18.396], [5.902, 6.911, 18.293], [7.436, 9.693, 16.978], [7.573, 4.165, 17.359], [2.106, 5.298, 16.921], [0.592, 6.654, 22.444], [4.093, 1.403, 22.451], [2.342, 4.157, 20.686], [4.09, 9.388, 17.227], [2.62, 6.206, 15.158], [9.344, 9.412, 20.685], [2.344, 1.431, 20.496], [9.345, 6.683, 20.49], [9.342, 2.691, 22.071], [0.592, 9.095, 22.502], [9.369, 1.517, 18.379], [7.589, 3.842, 22.498], [5.838, 1.429, 20.49], [7.593, 1.402, 22.442], [9.514, 6.7, 18.374], [2.264, 6.791, 18.361], [5.842, 6.68, 20.493], [9.327, 0.067, 16.978], [5.84, 2.692, 22.072], [9.341, 4.16, 20.683], [9.347, 1.432, 20.489], [0.591, 5.277, 20.976], [2.344, 6.679, 20.493], [7.592, 0.026, 20.976], [0.657, 0.35, 18.875], [4.092, 3.844, 22.504], [7.929, 7.981, 17.982], [7.591, 5.277, 20.976], [4.092, 0.026, 20.982], [0.637, 5.554, 18.95], [2.963, 6.709, 13.226], [4.044, 4.927, 15.094], [4.111, 5.51, 18.699], [4.02, 0.225, 18.832], [2.344, 9.406, 20.684], [9.343, 7.944, 22.073], [7.491, 0.226, 18.767], [4.091, 6.652, 22.448], [0.592, 1.402, 22.448], [5.839, 4.158, 20.682], [0.586, 7.882, 17.926], [7.592, 9.093, 22.502], [7.611, 5.563, 18.875], [5.676, 0.294, 16.88], [9.374, 5.302, 16.889], [2.498, 0.173, 16.635], [0.812, 5.272, 14.624], [5.075, 0.141, 12.508], [7.658, 4.581, 11.719], [9.22, 1.296, 15.559], [4.016, 8.024, 18.667], [0.321, 6.03, 10.756], [8.989, 2.802, 16.722], [9.53, 9.322, 13.325], [10.199, 2.537, 13.443], [4.952, 5.208, 13.375], [0.603, 2.754, 18.199], [2.36, 1.536, 14.802], [0.5, 9.673, 17.417], [3.218, 3.588, 11.833]]}, "notes_on_the_results": {"known_limit": "Where our DFT code holds a lanthanide's 4f shell in the core, it uses pslibrary's PAW files with an added f projector. That projector was set by agreement with VASP, so a repeat in VASP isn't wholly independent. "}, "run_times": ["melt and quench of 2 cells with the learned potential PET-MAD, 64 runs (158 atoms): 2,567 to 4,824 s each on 4 vCPUs (AMD EPYC, Intel Xeon).", "r²SCAN relaxation in our DFT code, 128 runs (158 atoms): 110 to 700 s each on 16 vCPUs (AMD EPYC, Intel Xeon).", "HSE06 single point in our DFT code, 4 runs (158 atoms): 462 to 659 s each on 16 vCPUs (AMD EPYC)."]}